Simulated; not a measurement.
{"subject": "Diffusion of one Ta adatom on graphene under 1.5% of biaxial tension", "series": ["Adatoms on graphene under 1.5% of biaxial tension, in which the adatom changes", "Ta adatoms on graphene, under strain, in which the biaxial strain changes"], "substrate": "The cell has C₅₀ and one adatom, in 12.46 × 12.46 Å at 60°, and is 15.5 Å high. The sheet is free-standing, with no atom held, and its unstrained r²SCAN+rVV10 lattice constant is 2.455 Å. The clean slab was relaxed in each semilocal method, also from one random shake, which found nothing lower by over 0.02 eV.", "method": {"r²SCAN+rVV10": "Plane-wave PAW in the DFT code, with a cutoff of 450 eV (the middle of a smooth one), 4 × 4 k-points centred on Γ, Gaussian smearing of 0.05 eV extrapolated to zero, and a dipole correction. Spin is collinear, with a free moment. Each site and saddle is converged to 0.03 eV/Å on DFT's own forces, and each saddle's DFT curvature along its path is negative or nearly zero, unless a doubt says otherwise. Forces had an SCF tolerance of 1e-6 eV an atom, which is looser than the default. Each energy had the default, and the program's search for lower electronic states.", "rev-vdW-DF2": "Converged in the same way at its own lattice constant (+0.4%), with a cutoff of 420 eV. Its points began at r²SCAN+rVV10's, and it had no search of its own for other sites or paths.", "PBEsol": "Converged in the same way at its own lattice constant (+0.2%), with a cutoff of 420 eV. Its points began at r²SCAN+rVV10's, and it had no search of its own for other sites or paths.", "search": "The learned potential PET-MAD-S v1.6.0 and then PET-OMat-S v1.0.0, corrected to this case's 14 r²SCAN+rVV10 points, proposed the structures. From 4 unlike places it found 1 site and traced 1 path between sites. Exchange with the surface's atoms isn't covered. Every energy here is DFT's, but which sites a saddle joins, and the stability of each point in other directions, rest on that corrected potential.", "left_out": "The energies have no zero-point or thermal part, and no spin–orbit coupling. The cell is neutral, and the surface has no defects but those named."}, "known_errors": ["Against 87 measured barriers on flat faces, mostly of metals, r²SCAN+rVV10's median error is 26% (0.08 eV), more often too high than too low, which misses our mark of 20%. Between cases that share an adatom or a substrate and differ by over 0.1 eV, it has the right order in 169 of 186 pairs, with a mean error of 47% of the mean difference. The measurements have errors too, and those of different laboratories sometimes differ severalfold. Only 9 of them aren't on metals (Ge(001), Si(001), TiO2(110), graphene), and there the median error is 31% (0.09 eV), or 26% in PBEsol.", "Against 26 measured adsorption energies of metal atoms, nearly all on metals, r²SCAN+rVV10's median error is 26% (0.53 eV; always guessing the measured median gives 15%), and it binds too strongly in 21. That misses our mark of 10%.", "A harder search from other starts, begun on another potential, was made for 10 random cases of this sort. It changed 1 of 8 barriers by over 0.03 eV (+0.03 eV), and 1 more had a value in only one of the searches. Rearranged structures are only met by chance, and it met one over 0.1 eV below the usual search's lowest in none of those cases. In one its lowest site was 0.4 eV (15%) higher.", "In 5 random cases on sheets, a wider cell changed barriers by a mean of 0.01 eV (2% of their mean size) and at most 0.02 eV, and adsorption energies by a mean of 0.03 eV (1% of their mean size) and at most 0.08 eV. In 1 case the larger cell gave no barrier."], "meanings": "An adsorption energy is from the clean slab and the free atom, and is negative where the atom binds. A barrier for hopping is the highest saddle on the lowest route that was found from the adatom's lowest site to a copy of it, less that site's energy. A structure counts as rearranged, and not as a site, if an atom of the slab has left its place, or if the adatom lies over 2 Å below where it would touch the slab from above (by covalent radii).", "doubts": ["Some of these results are doubtful; see the notes after them."], "energies_eV": {"barrier for hopping, in the easiest direction": {"r²SCAN+rVV10": 0.652}, "adsorption energy": {"r²SCAN+rVV10": -1.926}}, "agreement_between_methods": ["The barrier for hopping spans 0.188 eV among these 3 methods, or 26% of their mean size.", "The adsorption energy spans 0.553 eV among these 3 methods, or 27% of their mean size.", "They agree on the sign of each energy that more than one of them gives."], "rates_per_second": {"about": "At 25, 100, 250 and 400 °C, for crossing one copy of that saddle from the site that its barrier counts from, by transition-state theory with no tunnelling or recrossing. Every method takes r²SCAN+rVV10's prefactors, which treat the adatom alone, on a held slab, as a quantum harmonic oscillator. The prefactors haven't been checked against measurements, and an error of 0.1 eV in a barrier changes a rate 49-fold at 25 °C and 5.6-fold at 400 °C.", "hopping, in the easiest direction": {"prefactor": "3.2e12, 3.2e12, 3.2e12, 3.2e12 (from vibrations of 2.0, 2.0 and 3.7 THz at the site, and 1.3 and 3.7 THz across the saddle)", "r²SCAN+rVV10": "3.1e1, 5.0e3, 1.7e6, 4.2e7", "rev-vdW-DF2": "7.6e0, 1.6e3, 7.6e5, 2.3e7", "PBEsol": "2.0e-2, 1.5e1, 2.6e4, 1.7e6", "fastest_over_slowest": "1.5e3, 3.5e2, 65, 26"}}, "routes_in_r²SCAN+rVV10": {"barrier for hopping, in the easiest direction": "Routes of this height span the whole plane. On the corrected potential one of them has 1 move, of 2.5 Å, and advances by (1.2, 2.2) Å."}, "sites_and_saddles_in_r²SCAN+rVV10": {"lowest site": {"place": "a hexagon's centre", "nearest_neighbours_A": "3 C at 2.38, 3 C at 2.39", "height_over_the_clean_slab's_outermost_atom_A": 1.86, "most_displaced_atom_of_the_slab": "C, by 0.04 Å", "adatom's_Bader_charge_e": 0.82, "adatom's_Hirshfeld_moment_muB": 3.08, "cell's_moment_muB": 3.99, "change_in_the_work_function_eV": -0.42, "atoms_around_the_adatom_A": "Ta 0.00 0.00 0.00; C -1.26 -0.73 -1.89; C 0.00 -1.45 -1.89; C -1.26 0.73 -1.89; C 0.00 1.45 -1.89; C 1.26 -0.73 -1.89; C 1.26 0.73 -1.89; C -2.51 -1.45 -1.86; C -2.51 1.45 -1.87; C 0.00 -2.90 -1.86; C 0.00 2.90 -1.86; C 2.51 -1.45 -1.86; C 2.51 1.45 -1.86"}, "saddle of the hop": {"energy_over_the_lowest_site_eV": 0.652, "place": "a bond's middle", "nearest_neighbours_A": "2 C at 2.27", "height_over_the_clean_slab's_outermost_atom_A": 2.1, "most_displaced_atom_of_the_slab": "C, by 0.04 Å", "adatom's_Bader_charge_e": 0.68, "adatom's_Hirshfeld_moment_muB": 3.54, "cell's_moment_muB": 4.25, "change_in_the_work_function_eV": -0.65, "adatom's_rough_share_of_the_motion_along_the_path": 0.94, "atoms_around_the_adatom_A": "Ta 0.00 0.00 0.00; C 0.63 -0.36 -2.15; C -0.63 0.37 -2.14; C 0.62 -1.82 -2.12; C 1.88 0.37 -2.12; C -0.63 1.82 -2.12; C -1.89 -0.37 -2.12; C -0.63 -2.53 -2.11; C 1.88 1.80 -2.11; C -1.88 -1.80 -2.11; C 0.62 2.53 -2.11; C 1.87 -2.52 -2.11; C 3.12 -0.36 -2.11; C -1.87 2.53 -2.11; C -3.13 0.36 -2.11; C 3.12 -1.80 -2.11; C -3.12 1.80 -2.11"}}, "clean_surface": {"work_function_eV": {"r²SCAN+rVV10": 4.4, "rev-vdW-DF2": 4.52, "PBEsol": 4.44}}, "free_atom": {"moment_muB": {"r²SCAN+rVV10": 3.0, "rev-vdW-DF2": 3.0, "PBEsol": 3.0}}, "notes_on_the_results": {"doubts": ["In PBEsol the spin differs between a site and its saddle. The barrier assumes that it changes freely, and a crossing of the two states elsewhere on the path could lie higher."]}, "run_times": ["r²SCAN+rVV10 scan of a sheet's lattice constant in the DFT code (2 atoms): 6 s on 8 vCPUs (AMD EPYC).", "r²SCAN+rVV10 relaxation of a clean slab (50 atoms): 68 s on 16 vCPUs (AMD EPYC).", "search for sites and paths on the learned potential PET-MAD-S v1.6.0 (51 atoms): 67 s on 8 vCPUs (Intel Xeon).", "r²SCAN+rVV10 single points that steer the search in the DFT code, 3 runs (51 atoms): 19 to 21 s each on one H100.", "search for sites and paths on the learned potential PET-OMat-S v1.0.0, corrected to the DFT points so far, 3 runs (51 atoms): 60 to 224 s each on 8 vCPUs (AMD EPYC, Intel Xeon).", "r²SCAN+rVV10 points that settle a minimum, and its search for lower states, in the DFT code (51 atoms): 34 s on one H100.", "r²SCAN+rVV10 points that settle a saddle, and its search for lower states, in the DFT code (51 atoms): 53 s on one H100.", "r²SCAN+rVV10 single point of a clean slab, with the search for lower states, in the DFT code (50 atoms): 101 s on 16 vCPUs (AMD EPYC 9755).", "r²SCAN+rVV10 states of a free atom in the DFT code (1 atoms): 49 s on 8 vCPUs (AMD EPYC).", "r²SCAN+rVV10 single points for the adatom's vibrations in the DFT code, 2 runs (51 atoms): 21 to 27 s each on one H100.", "rev-vdW-DF2 scan of a sheet's lattice constant in the DFT code (2 atoms): 8 s on 8 vCPUs (AMD EPYC).", "rev-vdW-DF2 relaxation of a clean slab, 2 runs (50 atoms): 16 to 92 s each on 16 vCPUs (AMD EPYC, AMD EPYC 9755).", "rev-vdW-DF2 single point of a clean slab, with the search for lower states, in the DFT code (50 atoms): 80 s on 16 vCPUs (AMD EPYC 9755).", "rev-vdW-DF2 states of a free atom in the DFT code (1 atoms): 31 s on 8 vCPUs (AMD EPYC).", "rev-vdW-DF2 points that settle a minimum, and its search for lower states, in the DFT code (51 atoms): 26 s on one H100.", "rev-vdW-DF2 points that settle a saddle, and its search for lower states, in the DFT code (51 atoms): 36 s on one H100.", "PBEsol scan of a sheet's lattice constant in the DFT code (2 atoms): 5 s on 8 vCPUs (AMD EPYC).", "PBEsol relaxation of a clean slab, 2 runs (50 atoms): 7 to 94 s each on 16 vCPUs (AMD EPYC, AMD EPYC 9755).", "PBEsol single point of a clean slab, with the search for lower states, in the DFT code (50 atoms): 57 s on 16 vCPUs (AMD EPYC 9755).", "PBEsol states of a free atom in the DFT code (1 atoms): 16 s on 8 vCPUs (AMD EPYC).", "PBEsol points that settle a minimum, and its search for lower states, in the DFT code (51 atoms): 30 s on one H100.", "PBEsol points that settle a saddle, and its search for lower states, in the DFT code (51 atoms): 39 s on one H100."]}